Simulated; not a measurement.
{"formula": "YCrO3", "space_group": "Pnma", "property": "a calculation that gave no result", "of": {"calculation": "magnetocrystalline anisotropy", "settings": {"functional": "r2SCAN", "self-consistent": false}}, "method": {"name": "magnetocrystalline anisotropy, for the crystal as relaxed in r²SCAN+U (U = 1 eV on Cr)", "program": "dft"}, "notes": ["The remaining notes are on the crystal's structure and ground state.", "In our tests on oxides, the gap in r²SCAN with a U missed measured ones by 0.5 eV on average, and was about as often too wide as too narrow.", "r²SCAN+U can choose the wrong magnetic order, or give one to a crystal that really has none."], "structure": {"cell": {"a": 5.532, "b": 7.548, "c": 5.246}, "sites": [["Y", "4c", 0.0671, 0.25, 0.4821], ["Cr", "4a", 0, 0, 0], ["O", "4c", 0.4638, 0.25, 0.6065], ["O", "8d", 0.1985, 0.5544, 0.6937]], "relaxed_in": "r²SCAN+U (U = 1 eV on Cr)", "starting_structure": "a calculated one from the Materials Project"}, "ground_state": {"method": "r²SCAN+U", "program": "dft", "energy_above_hull_meV_per_atom": 0, "magnetic_order": "antiferromagnetic"}, "notes_on_the_results": {"notes": ["The anisotropy is not settled, since the spins' response to spin–orbit coupling comes out unstable. An unstable response may be the method's fault, or the calculated collinear order may be no minimum."]}, "run_times": {"this_calculation": ["r²SCAN single point with force-theorem magnetic anisotropy, stopped by an error, 3 runs (20 atoms, 54 k-points, spin-polarised): 27 to 39 s each on 16 vCPUs (AMD EPYC), summing to 93 s."]}}